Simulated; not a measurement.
{"formula": "YNiO3", "space_group": "R-3c", "property": "orbital make-up of the electronic states", "method": {"name": "r²SCAN+U (U = 2.4 eV on Ni), with Löwdin's projections of the states", "program": "our DFT code", "known_error": "In our tests on eleven compounds of Cr to Ni, VASP's U, which acts on other orbitals than our DFT code's, gave the d states 1 to 9 points more of the valence edge, in one made the lowest empty state another band's, and moved the d states' centre up by up to 0.4 eV and the anion's p down by up to 0.6 in the five where those were compared, while another choice of orbitals often changes a share by 10 to 60% of itself."}, "notes": ["Our DFT code projects the states on free atoms' orbitals, made orthogonal by Löwdin's method, and our own script averages over energy, so counts and shares are approximate.", "A shell's centre is the mean energy of the middle 80% of its filled states, over all its element's atoms, and its marks are the means around their 10% and 90% points. Its count includes its share of the bonds, so a formally empty shell has one too.", "What a shell has below the lowest energy that is counted, as in the 2s bands of N, O and F, is left out, so its count can be short.", "Energies are from the Fermi level, and states are counted down to −12 eV. A shell may have gaps between its marks, so its centre is a mean and needn't be a level. Weight in a distant band can pull a mark far out, and the centre too.", "The U lowers the filled states of the shell that it acts on and raises the empty ones, so these figures depend on its size.", "Densities of states are of both spins, and are converged to about 5%, except beside narrow peaks and in dips. Those at the Fermi level are averaged over about 0.1 eV, so beside a steep edge they take in its tail.", "The rest of the states lies in shells that aren't named, such as most elements' outer s, or in no orbital, as between the atoms. Most metals' empty p shells aren't projected on, so their neighbours' counts and shares take in part of that weight.", "The d shell of Y is wide enough to take in part of the neighbours' states, so its weight in the filled states and at the Fermi level can be too high.", "The remaining notes are on the crystal's structure and ground state.", "r²SCAN+U can choose the wrong magnetic order, or give one to a crystal that really has none."], "caution": "The crystal's structure or ground state is in some doubt; see the notes after the results.", "values": {"filled_shells": {"Y 4d": {"electrons_per_atom": 1.1, "centre_eV": -3.65, "lower_mark_eV": -6.0, "upper_mark_eV": -1.6}, "Ni 3d": {"electrons_per_atom": 8.0, "centre_eV": -3.88, "lower_mark_eV": -6.1, "upper_mark_eV": -1.6}, "O 2p": {"electrons_per_atom": 5.0, "centre_eV": -3.33, "lower_mark_eV": -6.0, "upper_mark_eV": -1.4}}, "states_at_the_fermi_level_per_eV_per_atom": 0.11, "mean_states_per_eV_per_atom_in_ranges_from_the_fermi_level": {"−1.5 to 0 eV": 0.34, "−0.3 to 0 eV": 0.098, "0 to 0.3 eV": 0.13, "0 to 1.5 eV": 0.12}, "shares_at_the_fermi_level_percent": {"O 2p": 63, "Ni 3d": 30, "Y 4d": 2, "the rest": 5}, "states_at_the_fermi_level_per_eV_per_atom_of_its_element": {"Y 4d": 0.011, "Ni 3d": 0.17, "O 2p": 0.12}}, "structure": {"cell": {"a": 5.395, "c": 12.486}, "sites": [["Y", "6a", 0, 0, 0.25], ["Ni", "6b", 0, 0, 0], ["O", "18e", 0.413, 0, 0.25]], "relaxed_in": "r²SCAN+U (U = 2.4 eV on Ni)", "starting_structure": "a calculated one from the Alexandria database"}, "ground_state": {"method": "r²SCAN+U", "program": "our DFT code", "energy_above_hull_meV_per_atom": 47, "magnetic_order": "ferromagnetic"}, "notes_on_the_results": {"notes": ["Within 1.5 eV of the Fermi level the density of states, per eV and atom and averaged over about 0.1 eV, is highest (1.57) at the lower end of that range. Within 1.5 eV of the Fermi level it is lowest (0.091) at −0.15 eV.", "The remaining notes are on the crystal's structure and ground state.", "The crystal lies 47 meV per atom above another structure of this formula, one from the Materials Project in space group Pnma.", "The Ni ions lie on a symmetry axis and, by a rough count from the net moment, may have their d level partly filled, and no run started from a Jahn–Teller distortion that alternates from ion to ion. So r²SCAN+U could have missed a gap that needs such a distortion, or an order of the orbitals or charges.", "The electrons with a U may settle in several states, and this is the lowest that a search found in this cell.", "The crystal comes out as a metal with its U, which suits insulators: a U favours moments, and an order of charges or orbitals that would open a gap can be missed."]}, "run_times": {"this_property": ["Our DFT code, r²SCAN+U single point with density of states (10 atoms, 8×8×8 k-mesh, 15×15×15 k-mesh for the density of states, spin-polarised): 33 s on 16 vCPUs (AMD EPYC)."]}}